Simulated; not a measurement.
{"formula": "Cu5Zn7", "space_group": "C2/m", "property": "relaxed structure and formation energy", "method": {"name": "r²SCAN", "program": "dft", "known_error": "On alloys and other crystals with few anions or none in our tests, it missed measured formation enthalpies by 0.05 eV per atom and volumes by 1.5% on average. Its competing phases and elements may have used any of our builds. Put on one zero, their energies agreed within 0.13 meV per atom in nine of ten, but about one magnetic run in fifty ended in another state."}, "notes": ["A learned potential took the relaxation's first steps, and DFT finished it. No distortion of lower symmetry was looked for, except any that an order of spins or orbitals brings, so the crystal may be unstable against one.", "The hull is built from a list of measured and predicted phases of these elements, in the same method. Most of those were relaxed by a learned potential and then loosely by DFT, which in a few left the potential's cell as it was.", "In our tests the cohesive energies of 22 transition metals missed by 0.4 eV per atom on average, and a compound carries its elements' errors in proportion.", "The states at the Fermi level are averaged over about 0.1 eV.", "A label such as Cu1 counts that element's sites, in the structure's order.", "The formation energy is relative to fcc Cu and hcp Zn.", "Our list of phases has no other structure of this formula, so none was compared."], "structure": {"cell": {"a": 13.409, "b": 2.676, "c": 9.659, "beta": 118.36}, "sites": [["Cu", "2a", 0, 0, 0], ["Cu", "4i", 0.1665, 0, 0.4995], ["Cu", "4i", 0.3038, 0, 0.2544], ["Zn", "2d", 0, 0.5, 0.5], ["Zn", "4i", 0.0338, 0, 0.7527], ["Zn", "4i", 0.3319, 0, 0.9926], ["Zn", "4i", 0.3601, 0, 0.7432]], "relaxed_in": "r²SCAN", "before_relaxation": {"source": "a calculated one from the Alexandria database", "space_group": "C2/m", "cell": {"a": 13.764, "b": 2.7, "c": 9.793, "beta": 118.46}, "sites": [["Cu", "2a", 0, 0, 0], ["Cu", "4i", 0.1663, 0, 0.4998], ["Cu", "4i", 0.3066, 0, 0.254], ["Zn", "2d", 0, 0.5, 0.5], ["Zn", "4i", 0.0305, 0, 0.7523], ["Zn", "4i", 0.3319, 0, 0.9928], ["Zn", "4i", 0.3566, 0, 0.7418]]}}, "values": {"formation_energy_eV_per_atom": -0.074, "energy_above_hull_meV_per_atom": 48, "cohesive_energy_eV_per_atom": 2.55, "band_gap_eV": 0.0, "states_at_fermi_level_per_eV_per_atom": 0.25, "unenhanced_sommerfeld_coefficient_mJ_per_K2_per_mol_of_atoms": 0.6, "density_g_per_cm3": 8.44, "volume_Å3_per_atom": 12.71, "magnetic_order": "none", "dimensions_of_bonding": 3, "is_polar": false, "nearest_neighbours_Å": {"Cu–Zn": 2.54}, "neighbours": {"Cu1": "10 Zn (4 at 2.59, 2 at 2.63 and 4 at 2.65 Å) and 2 Cu at 2.68 Å [cuboctahedron]", "Cu2": "6 Zn at 2.54 to 2.63 Å and 6 Cu (2 at 2.59, 2 at 2.60 and 2 at 2.68 Å) [cuboctahedron]", "Cu3": "8 Zn (1 at 2.57, 6 at 2.58 and 1 at 2.73 Å) and 4 Cu (2 at 2.59 and 2 at 2.68 Å) [anticuboctahedron]", "Zn1": "6 Cu (2 at 2.57 and 4 at 2.60 Å) and 6 Zn (4 at 2.63 and 2 at 2.68 Å) [cuboctahedron]", "Zn2": "4 Cu (2 at 2.58 and 2 at 2.63 Å) and 8 Zn at 2.62 to 2.68 Å [anticuboctahedron]", "Zn3": "5 Cu (2 at 2.58, 2 at 2.59 and 1 at 2.73 Å) and 7 Zn at 2.61 to 2.68 Å [cuboctahedron]", "Zn4": "7 Cu at 2.54 to 2.65 Å and 5 Zn (1 at 2.61, 2 at 2.65 and 2 at 2.68 Å) [anticuboctahedron]"}, "lowest_mixture_of_other_formulas": [{"formula": "Cu5Zn8", "space_group": "I-43m", "share_of_atoms": 0.912, "formation_energy_eV_per_atom": -0.126, "structure_is_from": "the Materials Project"}, {"formula": "Cu3Zn", "space_group": "Pm-3m", "share_of_atoms": 0.088, "formation_energy_eV_per_atom": -0.076, "structure_is_by_analogy": true}], "energy_above_that_mixture_meV_per_atom": 48}, "notes_on_the_results": {"notes": ["The relaxed crystal is itself among the listed phases, one from Alexandria.", "No lower state came from starting with parallel spins."]}, "run_times": {"relaxation_and_ground_state": ["The learned potential PET-MAD, first guess at the structure, which DFT may not use (12 atoms): 11 s on 4 vCPUs (Intel Xeon).", "r²SCAN single point, 2 runs (12 atoms): 17 s (81 k-points, spin-polarised) and 17 s (216 k-points, light settings) on 4 vCPUs (AMD EPYC).", "r²SCAN single point, 3 runs (12 atoms): from 8 s (216 k-points, spin-polarised, light settings) to 14 s (576 k-points) on 16 vCPUs (AMD EPYC), summing to 32 s.", "r²SCAN relaxation, 2 runs (12 atoms): 13 s (240 k-points, 5 steps) and 32 s (576 k-points, 6 steps) on 16 vCPUs (AMD EPYC).", "r²SCAN single point with band energies (12 atoms, 300 k-points, bands at 424 k-points): 28 s on 16 vCPUs (AMD EPYC).", "Together these used 31 vCPU-minutes."]}}